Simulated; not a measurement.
{"material": "amorphous Nb₀.₇Al₀.₃O₂.₂ on GaN", "family": "amorphous insulators on GaN and silicon carbide", "design": {"channel": "GaN", "host": "Nb", "guest": "Al", "share": 0.3, "nitrogen": 0}, "what": "one periodic stack of amorphous Nb₀.₇Al₀.₃O₂.₂ and GaN(0001), with two interfaces", "formula": "Al10Ga120Nb24H18N120O84", "method": "Quenched from the melt with the learned potential PET-MAD, and partly relaxed in r²SCAN with the channel's inner planes held. The barriers use this stack's line-up, HSE06 edges for the channel, and dielectric-dependent PBE0 edges for the vibrating glass. The channel is two mirrored halves, whose backs are capped with hydrogen and face each other across a gap.", "check_against_measurements": {"summary": "Barriers for holes were compared with 18 photoemission values from three groups, mostly of simple oxides on GaN. A change of insulator within one group's values was 0.63 eV off, against 1.03 eV for predicting no change, but among the metal oxides alone it was hardly better than predicting no change. Barriers for electrons failed the same check (1.6 eV off, no better than no change), and oxynitrides, the interface's own dipole and the other properties are unchecked.", "properties": {"barrier for holes": {"bar": "missed, with an error in a change of 0.63 eV, where 0.5 was allowed and predicting no change gives 1.03", "least_change_taken_as_resolved": "0.65 eV"}}, "failed": {"barrier for electrons": "an error in a change of 1.63 eV, against a bar of 0.50 and 1.60 for predicting no change"}}, "known_limit": "Against 12 measured cases on GaN and SiC, ten of this method's conduction edges were within about 0.8 eV, as often high as low. MgO's was about 3 eV too low, and that of an oxide of Al and Ti 1.5 eV too high. So a change in the barrier for electrons between insulators was no better than predicting none.", "caveats": ["By our own rule, a cell is partly crystallised if its cations' strongest Bragg peak is over half a perfect crystal's. Glassy ones have 0.15 to 0.4 of it, and some lie between.", "The hybrid's gaps of these glasses can miss those of real films by about 2 eV either way. Silica's is 9.9 eV against a measured 8.9 (Afanas'ev and Stesmans, 2000), and MgO's barriers on GaN are 2.3 eV for holes and 0.1 for electrons, against a measured 1.2 and 2.8 (Supardan and colleagues, 2019)."], "quench_ps": 13.8, "partly_crystallised": false, "strongest_bragg_peak_of_the_cations": 0.249, "barriers_ev": {"electrons": 0.888, "holes": 1.756}, "r2scan_gap_at_one_k_point_ev": 2.346, "largest_force_left_ev_angstrom": 0.094, "structure_from_learned_potential": {"lattice_angstrom": [[9.567, 5.524, 0.0], [-9.567, 5.524, 0.0], [0.0, 0.0, 46.874]], "sites_fractional": [["Ga", 0.9987, 0.502, 0.5994], ["Ga", 0.1655, 0.8327, 0.5979], ["Ga", 0.9974, 0.9991, 0.5972], ["Ga", 0.16, 0.3291, 0.5984], ["Ga", 0.3342, 0.666, 0.5982], ["Ga", 0.3323, 0.1707, 0.597], ["Ga", 0.4974, 0.4981, 0.5978], ["Ga", 0.6682, 0.8308, 0.5973], ["Ga", 0.4969, 0.0007, 0.5988], ["Ga", 0.6611, 0.3333, 0.5995], ["Ga", 0.8389, 0.6682, 0.6009], ["Ga", 0.8233, 0.1568, 0.6003], ["N", 0.1673, 0.6652, 0.5846], ["N", 0.3323, 0.0023, 0.5852], ["N", 0.1625, 0.1654, 0.584], ["N", 0.3275, 0.4969, 0.5849], ["N", 0.5013, 0.8348, 0.585], ["N", 0.4979, 0.3346, 0.5836], ["N", 0.6687, 0.6622, 0.5851], ["N", 0.8307, 0.9987, 0.5838], ["N", 0.6636, 0.1661, 0.5858], ["N", 0.8312, 0.4997, 0.586], ["N", 0.0004, 0.8336, 0.5846], ["N", 0.9914, 0.3293, 0.5869], ["Ga", 0.1668, 0.6661, 0.5432], ["Ga", 0.3333, 0.0003, 0.5433], ["Ga", 0.166, 0.1665, 0.5428], ["Ga", 0.3325, 0.4996, 0.5432], ["Ga", 0.5004, 0.8338, 0.5433], ["Ga", 0.5003, 0.3338, 0.5427], ["Ga", 0.6676, 0.6657, 0.5435], ["Ga", 0.8329, 0.0002, 0.5428], ["Ga", 0.6666, 0.1668, 0.5438], ["Ga", 0.8328, 0.5003, 0.544], ["Ga", 0.9996, 0.8329, 0.5432], ["Ga", 0.9983, 0.3327, 0.5441], ["N", 0.0, 0.5, 0.5295], ["N", 0.1667, 0.8333, 0.5295], ["N", 0.0, 0.0, 0.5295], ["N", 0.1667, 0.3333, 0.5295], ["N", 0.3333, 0.6667, 0.5295], ["N", 0.3333, 0.1667, 0.5295], ["N", 0.5, 0.5, 0.5295], ["N", 0.6667, 0.8333, 0.5295], ["N", 0.5, 0.0, 0.5295], ["N", 0.6667, 0.3333, 0.5295], ["N", 0.8333, 0.6667, 0.5295], ["N", 0.8333, 0.1667, 0.5295], ["Ga", 0.0, 0.5, 0.4878], ["Ga", 0.1667, 0.8333, 0.4878], ["Ga", 0.0, 0.0, 0.4878], ["Ga", 0.1667, 0.3333, 0.4878], ["Ga", 0.3333, 0.6667, 0.4878], ["Ga", 0.3333, 0.1667, 0.4878], ["Ga", 0.5, 0.5, 0.4878], ["Ga", 0.6667, 0.8333, 0.4878], ["Ga", 0.5, 0.0, 0.4878], ["Ga", 0.6667, 0.3333, 0.4878], ["Ga", 0.8333, 0.6667, 0.4878], ["Ga", 0.8333, 0.1667, 0.4878], ["N", 0.1667, 0.6667, 0.4741], ["N", 0.3333, 1.0, 0.4741], ["N", 0.1667, 0.1667, 0.4741], ["N", 0.3333, 0.5, 0.4741], ["N", 0.5, 0.8333, 0.4741], ["N", 0.5, 0.3333, 0.4741], ["N", 0.6667, 0.6667, 0.4741], ["N", 0.8333, 1.0, 0.4741], ["N", 0.6667, 0.1667, 0.4741], ["N", 0.8333, 0.5, 0.4741], ["N", 0.0, 0.8333, 0.4741], ["N", 1.0, 0.3333, 0.4741], ["Ga", 0.1667, 0.6667, 0.4324], ["Ga", 0.3333, 1.0, 0.4324], ["Ga", 0.1667, 0.1667, 0.4324], ["Ga", 0.3333, 0.5, 0.4324], ["Ga", 0.5, 0.8333, 0.4324], ["Ga", 0.5, 0.3333, 0.4324], ["Ga", 0.6667, 0.6667, 0.4324], ["Ga", 0.8333, 1.0, 0.4324], ["Ga", 0.6667, 0.1667, 0.4324], ["Ga", 0.8333, 0.5, 0.4324], ["Ga", 0.0, 0.8333, 0.4324], ["Ga", 1.0, 0.3333, 0.4324], ["N", 0.0, 0.5, 0.4187], ["N", 0.1667, 0.8333, 0.4187], ["N", 0.0, 0.0, 0.4187], ["N", 0.1667, 0.3333, 0.4187], ["N", 0.3333, 0.6667, 0.4187], ["N", 0.3333, 0.1667, 0.4187], ["N", 0.5, 0.5, 0.4187], ["N", 0.6667, 0.8333, 0.4187], ["N", 0.5, 0.0, 0.4187], ["N", 0.6667, 0.3333, 0.4187], ["N", 0.8333, 0.6667, 0.4187], ["N", 0.8333, 0.1667, 0.4187], ["Ga", 0.0, 0.5, 0.3769], ["Ga", 0.1667, 0.8333, 0.3769], ["Ga", 0.0, 0.0, 0.3769], ["Ga", 0.1667, 0.3333, 0.3769], ["Ga", 0.3333, 0.6667, 0.3769], ["Ga", 0.3333, 0.1667, 0.3769], ["Ga", 0.5, 0.5, 0.3769], ["Ga", 0.6667, 0.8333, 0.3769], ["Ga", 0.5, 0.0, 0.3769], ["Ga", 0.6667, 0.3333, 0.3769], ["Ga", 0.8333, 0.6667, 0.3769], ["Ga", 0.8333, 0.1667, 0.3769], ["N", 0.1667, 0.6667, 0.3633], ["N", 0.3333, 1.0, 0.3633], ["N", 0.1667, 0.1667, 0.3633], ["N", 0.3333, 0.5, 0.3633], ["N", 0.5, 0.8333, 0.3633], ["N", 0.5, 0.3333, 0.3633], ["N", 0.6667, 0.6667, 0.3633], ["N", 0.8333, 1.0, 0.3633], ["N", 0.6667, 0.1667, 0.3633], ["N", 0.8333, 0.5, 0.3633], ["N", 0.0, 0.8333, 0.3633], ["N", 1.0, 0.3333, 0.3633], ["H", 0.3333, 1.0, 0.3415], ["H", 0.1667, 0.1667, 0.3415], ["H", 0.3333, 0.5, 0.3415], ["H", 0.5, 0.8333, 0.3415], ["H", 0.6667, 0.6667, 0.3415], ["H", 0.6667, 0.1667, 0.3415], ["H", 0.8333, 0.5, 0.3415], ["H", 0.0, 0.8333, 0.3415], ["H", 1.0, 0.3333, 0.3415], ["Ga", 0.0033, 0.5053, 0.0029], ["Ga", 0.1707, 0.8424, 0.9979], ["Ga", 0.0081, 0.0104, 0.9988], ["Ga", 0.1716, 0.3391, 0.9992], ["Ga", 0.3393, 0.6722, 0.0017], ["Ga", 0.3359, 0.1735, 1.0], ["Ga", 0.5014, 0.503, 0.001], ["Ga", 0.6712, 0.8394, 0.9989], ["Ga", 0.5005, 0.0059, 0.9993], ["Ga", 0.6715, 0.3414, 0.0015], ["Ga", 0.8381, 0.6758, 0.0007], ["Ga", 0.8366, 0.1691, 0.9973], ["N", 0.1716, 0.6766, 0.0135], ["N", 0.3348, 0.0058, 0.0135], ["N", 0.1709, 0.1747, 0.0138], ["N", 0.334, 0.5034, 0.0148], ["N", 0.5052, 0.8411, 0.0131], ["N", 0.5031, 0.3351, 0.0147], ["N", 0.6699, 0.6732, 0.0134], ["N", 0.8388, 0.0052, 0.0129], ["N", 0.671, 0.1715, 0.0122], ["N", 0.8382, 0.5086, 0.0146], ["N", 0.0052, 0.842, 0.0132], ["N", 0.0014, 0.3345, 0.0132], ["Ga", 0.1679, 0.6692, 0.0553], ["Ga", 0.3332, 0.0006, 0.0549], ["Ga", 0.1672, 0.1676, 0.0552], ["Ga", 0.3329, 0.4996, 0.0557], ["Ga", 0.5014, 0.8348, 0.0551], ["Ga", 0.4999, 0.333, 0.0557], ["Ga", 0.6671, 0.6678, 0.0551], ["Ga", 0.8345, 0.0009, 0.0546], ["Ga", 0.6677, 0.167, 0.0546], ["Ga", 0.8338, 0.5013, 0.056], ["Ga", 0.0015, 0.8351, 0.0548], ["Ga", 0.0, 0.3321, 0.055], ["N", 0.0, 0.5, 0.0691], ["N", 0.1667, 0.8333, 0.0691], ["N", 0.0, 0.0, 0.0691], ["N", 0.1667, 0.3333, 0.0691], ["N", 0.3333, 0.6667, 0.0691], ["N", 0.3333, 0.1667, 0.0691], ["N", 0.5, 0.5, 0.0691], ["N", 0.6667, 0.8333, 0.0691], ["N", 0.5, 0.0, 0.0691], ["N", 0.6667, 0.3333, 0.0691], ["N", 0.8333, 0.6667, 0.0691], ["N", 0.8333, 0.1667, 0.0691], ["Ga", 0.0, 0.5, 0.1108], ["Ga", 0.1667, 0.8333, 0.1108], ["Ga", 0.0, 0.0, 0.1108], ["Ga", 0.1667, 0.3333, 0.1108], ["Ga", 0.3333, 0.6667, 0.1108], ["Ga", 0.3333, 0.1667, 0.1108], ["Ga", 0.5, 0.5, 0.1108], ["Ga", 0.6667, 0.8333, 0.1108], ["Ga", 0.5, 0.0, 0.1108], ["Ga", 0.6667, 0.3333, 0.1108], ["Ga", 0.8333, 0.6667, 0.1108], ["Ga", 0.8333, 0.1667, 0.1108], ["N", 0.1667, 0.6667, 0.1245], ["N", 0.3333, 1.0, 0.1245], ["N", 0.1667, 0.1667, 0.1245], ["N", 0.3333, 0.5, 0.1245], ["N", 0.5, 0.8333, 0.1245], ["N", 0.5, 0.3333, 0.1245], ["N", 0.6667, 0.6667, 0.1245], ["N", 0.8333, 1.0, 0.1245], ["N", 0.6667, 0.1667, 0.1245], ["N", 0.8333, 0.5, 0.1245], ["N", 0.0, 0.8333, 0.1245], ["N", 1.0, 0.3333, 0.1245], ["Ga", 0.1667, 0.6667, 0.1662], ["Ga", 0.3333, 1.0, 0.1662], ["Ga", 0.1667, 0.1667, 0.1662], ["Ga", 0.3333, 0.5, 0.1662], ["Ga", 0.5, 0.8333, 0.1662], ["Ga", 0.5, 0.3333, 0.1662], ["Ga", 0.6667, 0.6667, 0.1662], ["Ga", 0.8333, 1.0, 0.1662], ["Ga", 0.6667, 0.1667, 0.1662], ["Ga", 0.8333, 0.5, 0.1662], ["Ga", 0.0, 0.8333, 0.1662], ["Ga", 1.0, 0.3333, 0.1662], ["N", 0.0, 0.5, 0.1799], ["N", 0.1667, 0.8333, 0.1799], ["N", 0.0, 0.0, 0.1799], ["N", 0.1667, 0.3333, 0.1799], ["N", 0.3333, 0.6667, 0.1799], ["N", 0.3333, 0.1667, 0.1799], ["N", 0.5, 0.5, 0.1799], ["N", 0.6667, 0.8333, 0.1799], ["N", 0.5, 0.0, 0.1799], ["N", 0.6667, 0.3333, 0.1799], ["N", 0.8333, 0.6667, 0.1799], ["N", 0.8333, 0.1667, 0.1799], ["Ga", 0.0, 0.5, 0.2216], ["Ga", 0.1667, 0.8333, 0.2216], ["Ga", 0.0, 0.0, 0.2216], ["Ga", 0.1667, 0.3333, 0.2216], ["Ga", 0.3333, 0.6667, 0.2216], ["Ga", 0.3333, 0.1667, 0.2216], ["Ga", 0.5, 0.5, 0.2216], ["Ga", 0.6667, 0.8333, 0.2216], ["Ga", 0.5, 0.0, 0.2216], ["Ga", 0.6667, 0.3333, 0.2216], ["Ga", 0.8333, 0.6667, 0.2216], ["Ga", 0.8333, 0.1667, 0.2216], ["N", 0.1667, 0.6667, 0.2353], ["N", 0.3333, 1.0, 0.2353], ["N", 0.1667, 0.1667, 0.2353], ["N", 0.3333, 0.5, 0.2353], ["N", 0.5, 0.8333, 0.2353], ["N", 0.5, 0.3333, 0.2353], ["N", 0.6667, 0.6667, 0.2353], ["N", 0.8333, 1.0, 0.2353], ["N", 0.6667, 0.1667, 0.2353], ["N", 0.8333, 0.5, 0.2353], ["N", 0.0, 0.8333, 0.2353], ["N", 1.0, 0.3333, 0.2353], ["H", 0.3333, 1.0, 0.257], ["H", 0.1667, 0.1667, 0.257], ["H", 0.3333, 0.5, 0.257], ["H", 0.5, 0.8333, 0.257], ["H", 0.6667, 0.6667, 0.257], ["H", 0.6667, 0.1667, 0.257], ["H", 0.8333, 0.5, 0.257], ["H", 0.0, 0.8333, 0.257], ["H", 1.0, 0.3333, 0.257], ["O", 0.0874, 0.7621, 0.8038], ["Al", 0.8341, 0.8239, 0.6559], ["Nb", 0.5306, 0.1517, 0.8256], ["Al", 0.1848, 0.2031, 0.937], ["O", 0.4296, 0.2651, 0.6866], ["O", 0.9698, 0.9942, 0.6361], ["O", 0.7178, 0.186, 0.8177], ["O", 0.4127, 0.2, 0.8525], ["O", 0.7025, 0.2871, 0.7412], ["O", 0.0197, 0.5031, 0.9636], ["Nb", 0.0335, 0.6674, 0.6666], ["Nb", 0.017, 0.8728, 0.9326], ["Nb", 0.0173, 0.2674, 0.8808], ["O", 0.8773, 0.9061, 0.9178], ["O", 0.9145, 0.2313, 0.6857], ["O", 0.0422, 0.0365, 0.9595], ["O", 0.442, 0.4725, 0.7716], ["O", 0.5486, 0.3018, 0.8025], ["O", 0.9295, 0.7318, 0.6962], ["Al", 0.3505, 0.1472, 0.7168], ["O", 0.3389, 0.3186, 0.9141], ["O", 0.7466, 0.7842, 0.7302], ["O", 0.4193, 0.033, 0.7197], ["O", 0.2883, 0.6436, 0.8169], ["O", 0.8309, 0.1479, 0.958], ["Nb", 0.0177, 0.4005, 0.7724], ["O", 0.9572, 0.1448, 0.8472], ["O", 0.1851, 0.8245, 0.6365], ["O", 0.3874, 0.5205, 0.684], ["O", 0.618, 0.1424, 0.8674], ["O", 0.7928, 0.1049, 0.6396], ["Al", 0.7651, 0.2968, 0.8831], ["O", 0.4828, 0.9882, 0.6395], ["O", 0.1068, 0.4406, 0.9056], ["O", 0.9514, 0.2361, 0.7926], ["O", 0.9539, 0.6918, 0.9108], ["O", 0.0686, 0.1834, 0.9077], ["O", 0.1775, 0.6696, 0.9192], ["Nb", 0.9891, 0.1456, 0.6643], ["O", 0.6228, 0.3221, 0.6365], ["O", 0.3305, 0.1916, 0.9601], ["O", 0.4452, 0.2395, 0.7479], ["O", 0.7553, 0.5572, 0.7877], ["O", 0.6277, 0.9448, 0.9064], ["O", 0.9035, 0.9605, 0.6849], ["O", 0.3238, 0.2141, 0.6348], ["Nb", 0.0352, 0.5765, 0.8919], ["Al", 0.4669, 0.3544, 0.9412], ["O", 0.9835, 0.5068, 0.6929], ["O", 0.6664, 0.3839, 0.8724], ["Al", 0.3345, 0.8272, 0.6533], ["O", 0.1748, 0.8771, 0.9585], ["O", 0.3876, 0.943, 0.9011], ["O", 0.3675, 0.6956, 0.6377], ["O", 0.9991, 0.5065, 0.8035], ["O", 0.1701, 0.3429, 0.9582], ["O", 0.4939, 0.4874, 0.9637], ["Nb", 0.5142, 0.6799, 0.664], ["O", 0.4706, 0.4873, 0.8695], ["Nb", 0.727, 0.9048, 0.7539], ["O", 0.6629, 0.1847, 0.6836], ["Nb", 0.3951, 0.6086, 0.7863], ["Nb", 0.5508, 0.1079, 0.7485], ["O", 0.8385, 0.1896, 0.8984], ["Nb", 0.522, 0.9356, 0.8709], ["O", 0.6794, 0.6778, 0.6784], ["O", 0.5463, 0.8606, 0.6768], ["O", 0.4715, 0.0129, 0.9605], ["O", 0.6713, 0.9524, 0.8458], ["O", 0.6195, 0.4896, 0.9177], ["O", 0.4233, 0.9589, 0.8388], ["Nb", 0.8445, 0.3398, 0.707], ["Nb", 0.4852, 0.3302, 0.8815], ["O", 0.686, 0.8678, 0.9599], ["Nb", 0.3692, 0.5633, 0.8526], ["Al", 0.6005, 0.3005, 0.6721], ["Nb", 0.7799, 0.5284, 0.9354], ["O", 0.9272, 0.0273, 0.7433], ["O", 0.1938, 0.4103, 0.8562], ["Nb", 0.5726, 0.4172, 0.7675], ["O", 0.7823, 0.9437, 0.793], ["O", 0.6573, 0.5213, 0.7354], ["Al", 0.7451, 0.6029, 0.7039], ["O", 0.9364, 0.4005, 0.8668], ["O", 0.4162, 0.7275, 0.8722], ["O", 0.6804, 0.8004, 0.6357], ["O", 0.2119, 0.4954, 0.7682], ["O", 0.1602, 0.2204, 0.6851], ["O", 0.9652, 0.5373, 0.752], ["O", 0.6924, 0.3903, 0.9631], ["Nb", 0.172, 0.5228, 0.9439], ["O", 0.9771, 0.8024, 0.7535], ["O", 0.4885, 0.0564, 0.7857], ["Nb", 0.9786, 0.9152, 0.7228], ["Nb", 0.7754, 0.9994, 0.9317], ["O", 0.1683, 0.0329, 0.7179], ["Nb", 0.3624, 0.0258, 0.932], ["Nb", 0.3213, 0.3344, 0.6612], ["O", 0.8451, 0.4301, 0.9128], ["Nb", 0.9439, 0.6505, 0.7781], ["O", 0.3314, 0.6485, 0.9626], ["O", 0.2135, 0.7494, 0.6819], ["O", 0.1394, 0.303, 0.6383], ["O", 0.8889, 0.7093, 0.6402], ["O", 0.4897, 0.2141, 0.918], ["O", 0.1175, 0.6733, 0.8593], ["Al", 0.6364, 0.0399, 0.6614], ["O", 0.7317, 0.4425, 0.6911], ["O", 0.1772, 0.0097, 0.915], ["O", 0.4606, 0.5006, 0.6366], ["O", 0.6589, 0.0167, 0.7395], ["Al", 0.1341, 0.6543, 0.8226], ["O", 0.0071, 0.5406, 0.638], ["O", 0.9454, 0.3117, 0.7363], ["Nb", 0.8139, 0.0851, 0.8205], ["O", 0.5239, 0.7646, 0.7674], ["O", 0.4826, 0.5937, 0.8194], ["O", 0.8662, 0.6982, 0.9607]]}, "structure_after_r2scan": {"lattice_angstrom": [[9.567, 5.524, 0.0], [-9.567, 5.524, 0.0], [0.0, 0.0, 46.874]], "sites_fractional": [["Ga", 0.9981, 0.4997, 0.599], ["Ga", 0.1649, 0.831, 0.5982], ["Ga", 0.9966, 0.9974, 0.5975], ["Ga", 0.1603, 0.3275, 0.5988], ["Ga", 0.3333, 0.6646, 0.5982], ["Ga", 0.332, 0.1688, 0.5971], ["Ga", 0.4969, 0.4968, 0.5978], ["Ga", 0.6675, 0.8293, 0.5976], ["Ga", 0.4968, 0.9995, 0.5994], ["Ga", 0.6614, 0.3323, 0.6005], ["Ga", 0.8383, 0.6667, 0.6005], ["Ga", 0.8224, 0.1545, 0.6008], ["N", 0.1667, 0.664, 0.5846], ["N", 0.332, 0.0004, 0.5854], ["N", 0.1624, 0.1641, 0.5843], ["N", 0.3271, 0.4956, 0.585], ["N", 0.5008, 0.8337, 0.5852], ["N", 0.4985, 0.3333, 0.584], ["N", 0.6679, 0.6612, 0.5851], ["N", 0.8301, 0.9972, 0.584], ["N", 0.6634, 0.1652, 0.5862], ["N", 0.8306, 0.498, 0.586], ["N", 0.0005, 0.8326, 0.5846], ["N", 0.9915, 0.3271, 0.5872], ["Ga", 0.1667, 0.6662, 0.5432], ["Ga", 0.3334, 0.0001, 0.5434], ["Ga", 0.166, 0.1664, 0.5429], ["Ga", 0.3323, 0.4993, 0.5433], ["Ga", 0.5005, 0.8339, 0.5434], ["Ga", 0.5005, 0.3338, 0.543], ["Ga", 0.6675, 0.6657, 0.5435], ["Ga", 0.8329, 0.0001, 0.543], ["Ga", 0.6665, 0.1668, 0.5441], ["Ga", 0.8324, 0.5, 0.544], ["Ga", 0.9998, 0.833, 0.5432], ["Ga", 0.9983, 0.3322, 0.5442], ["N", 0.0, 0.5, 0.5295], ["N", 0.1667, 0.8333, 0.5295], ["N", 0.0, 0.0, 0.5295], ["N", 0.1667, 0.3333, 0.5295], ["N", 0.3333, 0.6667, 0.5295], ["N", 0.3333, 0.1667, 0.5295], ["N", 0.5, 0.5, 0.5295], ["N", 0.6667, 0.8333, 0.5295], ["N", 0.5, 0.0, 0.5295], ["N", 0.6667, 0.3333, 0.5295], ["N", 0.8333, 0.6667, 0.5295], ["N", 0.8333, 0.1667, 0.5295], ["Ga", 0.0, 0.5, 0.4878], ["Ga", 0.1667, 0.8333, 0.4878], ["Ga", 0.0, 0.0, 0.4878], ["Ga", 0.1667, 0.3333, 0.4878], ["Ga", 0.3333, 0.6667, 0.4878], ["Ga", 0.3333, 0.1667, 0.4878], ["Ga", 0.5, 0.5, 0.4878], ["Ga", 0.6667, 0.8333, 0.4878], ["Ga", 0.5, 0.0, 0.4878], ["Ga", 0.6667, 0.3333, 0.4878], ["Ga", 0.8333, 0.6667, 0.4878], ["Ga", 0.8333, 0.1667, 0.4878], ["N", 0.1667, 0.6667, 0.4741], ["N", 0.3333, 1.0, 0.4741], ["N", 0.1667, 0.1667, 0.4741], ["N", 0.3333, 0.5, 0.4741], ["N", 0.5, 0.8333, 0.4741], ["N", 0.5, 0.3333, 0.4741], ["N", 0.6667, 0.6667, 0.4741], ["N", 0.8333, 1.0, 0.4741], ["N", 0.6667, 0.1667, 0.4741], ["N", 0.8333, 0.5, 0.4741], ["N", 0.0, 0.8333, 0.4741], ["N", 1.0, 0.3333, 0.4741], ["Ga", 0.1667, 0.6667, 0.4324], ["Ga", 0.3333, 1.0, 0.4324], ["Ga", 0.1667, 0.1667, 0.4324], ["Ga", 0.3333, 0.5, 0.4324], ["Ga", 0.5, 0.8333, 0.4324], ["Ga", 0.5, 0.3333, 0.4324], ["Ga", 0.6667, 0.6667, 0.4324], ["Ga", 0.8333, 1.0, 0.4324], ["Ga", 0.6667, 0.1667, 0.4324], ["Ga", 0.8333, 0.5, 0.4324], ["Ga", 0.0, 0.8333, 0.4324], ["Ga", 1.0, 0.3333, 0.4324], ["N", 0.0, 0.5, 0.4187], ["N", 0.1667, 0.8333, 0.4187], ["N", 0.0, 0.0, 0.4187], ["N", 0.1667, 0.3333, 0.4187], ["N", 0.3333, 0.6667, 0.4187], ["N", 0.3333, 0.1667, 0.4187], ["N", 0.5, 0.5, 0.4187], ["N", 0.6667, 0.8333, 0.4187], ["N", 0.5, 0.0, 0.4187], ["N", 0.6667, 0.3333, 0.4187], ["N", 0.8333, 0.6667, 0.4187], ["N", 0.8333, 0.1667, 0.4187], ["Ga", 0.0, 0.5, 0.3769], ["Ga", 0.1667, 0.8333, 0.3769], ["Ga", 0.0, 0.0, 0.3769], ["Ga", 0.1667, 0.3333, 0.3769], ["Ga", 0.3333, 0.6667, 0.3769], ["Ga", 0.3333, 0.1667, 0.3769], ["Ga", 0.5, 0.5, 0.3769], ["Ga", 0.6667, 0.8333, 0.3769], ["Ga", 0.5, 0.0, 0.3769], ["Ga", 0.6667, 0.3333, 0.3769], ["Ga", 0.8333, 0.6667, 0.3769], ["Ga", 0.8333, 0.1667, 0.3769], ["N", 0.1667, 0.6667, 0.3633], ["N", 0.3333, 1.0, 0.3633], ["N", 0.1667, 0.1667, 0.3633], ["N", 0.3333, 0.5, 0.3633], ["N", 0.5, 0.8333, 0.3633], ["N", 0.5, 0.3333, 0.3633], ["N", 0.6667, 0.6667, 0.3633], ["N", 0.8333, 1.0, 0.3633], ["N", 0.6667, 0.1667, 0.3633], ["N", 0.8333, 0.5, 0.3633], ["N", 0.0, 0.8333, 0.3633], ["N", 1.0, 0.3333, 0.3633], ["H", 0.3333, 1.0, 0.3415], ["H", 0.1667, 0.1667, 0.3415], ["H", 0.3333, 0.5, 0.3415], ["H", 0.5, 0.8333, 0.3415], ["H", 0.6667, 0.6667, 0.3415], ["H", 0.6667, 0.1667, 0.3415], ["H", 0.8333, 0.5, 0.3415], ["H", 0.0, 0.8333, 0.3415], ["H", 1.0, 0.3333, 0.3415], ["Ga", 0.0024, 0.5022, 0.0026], ["Ga", 0.1696, 0.8387, 0.9983], ["Ga", 0.007, 0.0067, 0.9984], ["Ga", 0.1708, 0.336, 0.9993], ["Ga", 0.3374, 0.6686, 0.0016], ["Ga", 0.3351, 0.1697, 0.0001], ["Ga", 0.4999, 0.4989, 0.0002], ["Ga", 0.6707, 0.8363, 0.9991], ["Ga", 0.4994, 0.0022, 0.9997], ["Ga", 0.6696, 0.3374, 0.0015], ["Ga", 0.8369, 0.6721, 0.0003], ["Ga", 0.8353, 0.1648, 0.9973], ["N", 0.1701, 0.6729, 0.0135], ["N", 0.3337, 0.0026, 0.0137], ["N", 0.17, 0.1714, 0.0136], ["N", 0.3339, 0.5008, 0.0145], ["N", 0.5041, 0.8375, 0.013], ["N", 0.5019, 0.332, 0.0147], ["N", 0.6686, 0.6691, 0.013], ["N", 0.8385, 0.0021, 0.013], ["N", 0.6702, 0.1683, 0.0122], ["N", 0.8369, 0.5051, 0.0142], ["N", 0.0038, 0.8386, 0.013], ["N", 0.0005, 0.3317, 0.013], ["Ga", 0.1675, 0.6686, 0.0553], ["Ga", 0.3331, 0.0003, 0.0551], ["Ga", 0.167, 0.1673, 0.0552], ["Ga", 0.333, 0.4993, 0.0556], ["Ga", 0.5011, 0.8342, 0.0551], ["Ga", 0.4997, 0.3328, 0.0557], ["Ga", 0.6668, 0.6671, 0.0549], ["Ga", 0.8345, 0.0005, 0.0546], ["Ga", 0.6676, 0.1667, 0.0547], ["Ga", 0.8336, 0.501, 0.0558], ["Ga", 0.001, 0.8347, 0.0548], ["Ga", 0.9999, 0.3318, 0.0549], ["N", 0.0, 0.5, 0.0691], ["N", 0.1667, 0.8333, 0.0691], ["N", 0.0, 0.0, 0.0691], ["N", 0.1667, 0.3333, 0.0691], ["N", 0.3333, 0.6667, 0.0691], ["N", 0.3333, 0.1667, 0.0691], ["N", 0.5, 0.5, 0.0691], ["N", 0.6667, 0.8333, 0.0691], ["N", 0.5, 0.0, 0.0691], ["N", 0.6667, 0.3333, 0.0691], ["N", 0.8333, 0.6667, 0.0691], ["N", 0.8333, 0.1667, 0.0691], ["Ga", 0.0, 0.5, 0.1108], ["Ga", 0.1667, 0.8333, 0.1108], ["Ga", 0.0, 0.0, 0.1108], ["Ga", 0.1667, 0.3333, 0.1108], ["Ga", 0.3333, 0.6667, 0.1108], ["Ga", 0.3333, 0.1667, 0.1108], ["Ga", 0.5, 0.5, 0.1108], ["Ga", 0.6667, 0.8333, 0.1108], ["Ga", 0.5, 0.0, 0.1108], ["Ga", 0.6667, 0.3333, 0.1108], ["Ga", 0.8333, 0.6667, 0.1108], ["Ga", 0.8333, 0.1667, 0.1108], ["N", 0.1667, 0.6667, 0.1245], ["N", 0.3333, 1.0, 0.1245], ["N", 0.1667, 0.1667, 0.1245], ["N", 0.3333, 0.5, 0.1245], ["N", 0.5, 0.8333, 0.1245], ["N", 0.5, 0.3333, 0.1245], ["N", 0.6667, 0.6667, 0.1245], ["N", 0.8333, 1.0, 0.1245], ["N", 0.6667, 0.1667, 0.1245], ["N", 0.8333, 0.5, 0.1245], ["N", 0.0, 0.8333, 0.1245], ["N", 1.0, 0.3333, 0.1245], ["Ga", 0.1667, 0.6667, 0.1662], ["Ga", 0.3333, 1.0, 0.1662], ["Ga", 0.1667, 0.1667, 0.1662], ["Ga", 0.3333, 0.5, 0.1662], ["Ga", 0.5, 0.8333, 0.1662], ["Ga", 0.5, 0.3333, 0.1662], ["Ga", 0.6667, 0.6667, 0.1662], ["Ga", 0.8333, 1.0, 0.1662], ["Ga", 0.6667, 0.1667, 0.1662], ["Ga", 0.8333, 0.5, 0.1662], ["Ga", 0.0, 0.8333, 0.1662], ["Ga", 1.0, 0.3333, 0.1662], ["N", 0.0, 0.5, 0.1799], ["N", 0.1667, 0.8333, 0.1799], ["N", 0.0, 0.0, 0.1799], ["N", 0.1667, 0.3333, 0.1799], ["N", 0.3333, 0.6667, 0.1799], ["N", 0.3333, 0.1667, 0.1799], ["N", 0.5, 0.5, 0.1799], ["N", 0.6667, 0.8333, 0.1799], ["N", 0.5, 0.0, 0.1799], ["N", 0.6667, 0.3333, 0.1799], ["N", 0.8333, 0.6667, 0.1799], ["N", 0.8333, 0.1667, 0.1799], ["Ga", 0.0, 0.5, 0.2216], ["Ga", 0.1667, 0.8333, 0.2216], ["Ga", 0.0, 0.0, 0.2216], ["Ga", 0.1667, 0.3333, 0.2216], ["Ga", 0.3333, 0.6667, 0.2216], ["Ga", 0.3333, 0.1667, 0.2216], ["Ga", 0.5, 0.5, 0.2216], ["Ga", 0.6667, 0.8333, 0.2216], ["Ga", 0.5, 0.0, 0.2216], ["Ga", 0.6667, 0.3333, 0.2216], ["Ga", 0.8333, 0.6667, 0.2216], ["Ga", 0.8333, 0.1667, 0.2216], ["N", 0.1667, 0.6667, 0.2353], ["N", 0.3333, 1.0, 0.2353], ["N", 0.1667, 0.1667, 0.2353], ["N", 0.3333, 0.5, 0.2353], ["N", 0.5, 0.8333, 0.2353], ["N", 0.5, 0.3333, 0.2353], ["N", 0.6667, 0.6667, 0.2353], ["N", 0.8333, 1.0, 0.2353], ["N", 0.6667, 0.1667, 0.2353], ["N", 0.8333, 0.5, 0.2353], ["N", 0.0, 0.8333, 0.2353], ["N", 1.0, 0.3333, 0.2353], ["H", 0.3333, 1.0, 0.257], ["H", 0.1667, 0.1667, 0.257], ["H", 0.3333, 0.5, 0.257], ["H", 0.5, 0.8333, 0.257], ["H", 0.6667, 0.6667, 0.257], ["H", 0.6667, 0.1667, 0.257], ["H", 0.8333, 0.5, 0.257], ["H", 0.0, 0.8333, 0.257], ["H", 1.0, 0.3333, 0.257], ["O", 0.0773, 0.7208, 0.801], ["Al", 0.8311, 0.8177, 0.656], ["Nb", 0.5234, 0.1234, 0.826], ["Al", 0.182, 0.1948, 0.9379], ["O", 0.4294, 0.2529, 0.687], ["O", 0.9675, 0.9892, 0.6364], ["O", 0.7075, 0.1455, 0.8172], ["O", 0.4053, 0.1715, 0.853], ["O", 0.683, 0.2662, 0.7452], ["O", 0.014, 0.4964, 0.9629], ["Nb", 0.032, 0.6619, 0.6658], ["Nb", 0.0137, 0.8568, 0.9322], ["Nb", 0.011, 0.2462, 0.8805], ["O", 0.8758, 0.8917, 0.9178], ["O", 0.9204, 0.2323, 0.6854], ["O", 0.0416, 0.0279, 0.959], ["O", 0.4247, 0.4228, 0.776], ["O", 0.5505, 0.2742, 0.8033], ["O", 0.9228, 0.7197, 0.695], ["Al", 0.3461, 0.1244, 0.7154], ["O", 0.3367, 0.3017, 0.9141], ["O", 0.7469, 0.7508, 0.7293], ["O", 0.4174, 0.0118, 0.7181], ["O", 0.2681, 0.5961, 0.8161], ["O", 0.8268, 0.1365, 0.9582], ["Nb", 0.0031, 0.3519, 0.7714], ["O", 0.945, 0.1153, 0.8485], ["O", 0.1842, 0.8197, 0.637], ["O", 0.3855, 0.5129, 0.6841], ["O", 0.613, 0.1165, 0.8674], ["O", 0.7898, 0.1005, 0.64], ["Al", 0.7562, 0.2715, 0.8838], ["O", 0.4818, 0.9864, 0.64], ["O", 0.0915, 0.4197, 0.9063], ["O", 0.9458, 0.1966, 0.793], ["O", 0.9504, 0.6752, 0.9105], ["O", 0.0667, 0.1681, 0.9081], ["O", 0.1755, 0.654, 0.9171], ["Nb", 0.9889, 0.1394, 0.6652], ["O", 0.6301, 0.3234, 0.638], ["O", 0.3281, 0.1779, 0.96], ["O", 0.4256, 0.2028, 0.7484], ["O", 0.7511, 0.528, 0.7836], ["O", 0.6234, 0.9244, 0.9072], ["O", 0.9013, 0.9517, 0.6855], ["O", 0.3253, 0.2079, 0.6352], ["Nb", 0.0257, 0.5533, 0.8912], ["Al", 0.4675, 0.3399, 0.941], ["O", 0.9843, 0.4956, 0.6922], ["O", 0.6579, 0.3577, 0.8723], ["Al", 0.3356, 0.8233, 0.6542], ["O", 0.1727, 0.8657, 0.9587], ["O", 0.3852, 0.9245, 0.902], ["O", 0.3647, 0.691, 0.6377], ["O", 0.9809, 0.4667, 0.8001], ["O", 0.1678, 0.335, 0.9583], ["O", 0.4881, 0.4727, 0.9631], ["Nb", 0.5103, 0.6727, 0.6639], ["O", 0.46, 0.4592, 0.8668], ["Nb", 0.7164, 0.8693, 0.7541], ["O", 0.6665, 0.1817, 0.6853], ["Nb", 0.3844, 0.5659, 0.7846], ["Nb", 0.5402, 0.0793, 0.7489], ["O", 0.832, 0.1686, 0.8997], ["Nb", 0.5113, 0.9102, 0.8726], ["O", 0.6745, 0.6692, 0.6779], ["O", 0.5406, 0.8543, 0.6768], ["O", 0.468, 0.0015, 0.9609], ["O", 0.6625, 0.9187, 0.8472], ["O", 0.618, 0.4758, 0.9169], ["O", 0.4165, 0.9292, 0.8396], ["Nb", 0.8487, 0.3399, 0.7091], ["Nb", 0.4772, 0.3077, 0.8809], ["O", 0.6886, 0.8574, 0.96], ["Nb", 0.3599, 0.5417, 0.8513], ["Al", 0.6047, 0.298, 0.6736], ["Nb", 0.7769, 0.5146, 0.9351], ["O", 0.9169, 0.9916, 0.7451], ["O", 0.1844, 0.3861, 0.8573], ["Nb", 0.5633, 0.379, 0.7658], ["O", 0.7626, 0.9026, 0.793], ["O", 0.6172, 0.4882, 0.734], ["Al", 0.7323, 0.5982, 0.7062], ["O", 0.9253, 0.3718, 0.8665], ["O", 0.4074, 0.701, 0.8723], ["O", 0.6777, 0.7962, 0.6359], ["O", 0.1982, 0.4527, 0.7671], ["O", 0.1609, 0.2075, 0.6852], ["O", 0.9433, 0.4881, 0.7472], ["O", 0.682, 0.3757, 0.9625], ["Nb", 0.1662, 0.5125, 0.9436], ["O", 0.9801, 0.7694, 0.7508], ["O", 0.4731, 0.0256, 0.7856], ["Nb", 0.9763, 0.8916, 0.7224], ["Nb", 0.7761, 0.9891, 0.9316], ["O", 0.1638, 0.0116, 0.7161], ["Nb", 0.3579, 0.0115, 0.9324], ["Nb", 0.32, 0.3267, 0.6615], ["O", 0.8382, 0.413, 0.9121], ["Nb", 0.9381, 0.6119, 0.7744], ["O", 0.3227, 0.6406, 0.9626], ["O", 0.21, 0.7411, 0.682], ["O", 0.1419, 0.299, 0.6389], ["O", 0.8877, 0.7056, 0.6397], ["O", 0.4886, 0.1981, 0.9183], ["O", 0.1015, 0.638, 0.8572], ["Al", 0.6353, 0.0368, 0.6621], ["O", 0.7318, 0.4384, 0.694], ["O", 0.174, 0.9881, 0.9141], ["O", 0.4592, 0.4949, 0.6367], ["O", 0.6491, 0.9855, 0.742], ["Al", 0.1155, 0.6091, 0.8207], ["O", 0.0056, 0.5348, 0.6376], ["O", 0.9203, 0.2616, 0.7366], ["Nb", 0.799, 0.0433, 0.8219], ["O", 0.5147, 0.715, 0.7637], ["O", 0.4819, 0.5856, 0.8188], ["O", 0.8641, 0.6855, 0.9603]]}, "definitions": "The barrier for holes is the channel's valence edge less the insulator's, and that for electrons is the insulator's conduction edge less the channel's. By our own rule, the glass's valence edge passes over one filled level for every 20 anions, which in oxides usually puts it 0.2 to 0.7 eV under the highest, and with nitrogen can put it further. Its conduction edge passes over up to as many empty levels that are spread over fewer than ten atoms.", "run_times": ["r²SCAN and HSE06 on the channel's crystal (4 atoms): 11 s on 16 vCPUs (Intel Xeon).", "melt, quench and vibrations of the glass with PET-MAD, 6 runs (96 atoms): 1,932 to 2,363 s each on 4 vCPUs (AMD EPYC).", "r²SCAN relaxation of the glass in the DFT code, 6 runs (96 atoms): 235 to 810 s each on 16 vCPUs (AMD EPYC, Intel Xeon).", "levels of the glass in the DFT code, once with HSE06 and twice with dielectric-dependent PBE0, 6 runs (96 atoms): 204 to 432 s each on 16 vCPUs (AMD EPYC, Intel Xeon).", "melt and quench of the insulator on the channel with PET-MAD, 10 runs (286 atoms): 745 to 2,671 s each on 16 vCPUs (AMD EPYC, Intel Xeon).", "r²SCAN relaxation of the stack in the DFT code, 10 runs (376 atoms): 476 to 778 s each on 16 vCPUs (AMD EPYC, Intel Xeon)."]}